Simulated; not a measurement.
{"series": "Permittivity and gap: perovskite KMO₃, as a (001) film at +3% biaxial strain", "what_changes": "M", "about": "These values are gathered from the members' own records, and the series may have further members that aren't given here. A pair of members is compared in the methods that have both. The methods disagree on it if two put it in opposite orders, each by more than any stated margin, and it's otherwise too close to tell if one is within that margin. Signs are counted likewise. A percentage is null where the mean size is within the margin. Agreement between methods doesn't show that they're right.", "quantities": [{"quantity": "1000 over the static permittivity normal to the film", "methods_and_checks": [{"for": ["Nb"], "about": "DFT in VASP at 0 K, in small ordered cells, from structures that the learned potential PET-MAD proposed. Each functional has its own relaxations. A ferroelectric cell's permittivity is that of one frozen domain. So a dopant or strain that makes it more polar can lower it here, and yet raise it at room temperature, by bringing the Curie point nearer. No such permittivity has a check against measurements. Of the checks against measurements that bear on such cells, r²SCAN+rVV10 passed 2 and missed 3, as the members' records say."}, {"for": ["Ta"], "about": "DFT in VASP at 0 K, in small ordered cells, from structures that the learned potential PET-MAD proposed. Each functional has its own relaxations. A ferroelectric cell's permittivity is that of one frozen domain. So a dopant or strain that makes it more polar can lower it here, and yet raise it at room temperature, by bringing the Curie point nearer. No such permittivity has a check against measurements. Of the checks against measurements that bear on such cells, r²SCAN+rVV10 passed 2 and missed 3, as the members' records say. "}], "members": [{"member": "Nb", "note": "By formal charges, its ions' shifts give a polarisation in µC/cm² of 35.5 in r²SCAN+rVV10, 35.3 in PBEsol and 33 in the LDA. Its own record lists a doubt.", "r²SCAN+rVV10": 17.0, "PBEsol": 16.9, "LDA": 20.0}, {"member": "Ta", "note": "By formal charges, its ions' shifts give a polarisation in µC/cm² of 25.8 in r²SCAN+rVV10, 26.3 in PBEsol and 24.8 in the LDA. Its own record lists a doubt.", "r²SCAN+rVV10": 28.4, "PBEsol": 27.2, "LDA": 30.1}], "agreement": {"margin": 0.4, "all methods": {"on_each_member's_sign": {"agree": 2, "disagree": 0}, "on_each_pair's_order": {"agree": 1, "disagree": 0}}, "PBEsol against r²SCAN+rVV10": {"on_each_member's_sign": {"agree": 2, "disagree": 0}, "on_each_pair's_order": {"agree": 1, "disagree": 0}, "mean_difference": -0.65, "mean_absolute_difference_as_percent_of_the_mean_size": 2.9, "mean_absolute_difference_in_changes_between_members_as_percent_of_their_mean_size": 9.6}, "LDA against r²SCAN+rVV10": {"on_each_member's_sign": {"agree": 2, "disagree": 0}, "on_each_pair's_order": {"agree": 1, "disagree": 0}, "mean_difference": 2.35, "mean_absolute_difference_as_percent_of_the_mean_size": 10.4, "mean_absolute_difference_in_changes_between_members_as_percent_of_their_mean_size": 11.4}}}, {"quantity": "1000 over the mean static permittivity", "methods_and_checks": [{"for": ["Nb"], "about": "DFT in VASP at 0 K, in small ordered cells, from structures that the learned potential PET-MAD proposed. Each functional has its own relaxations. A ferroelectric cell's permittivity is that of one frozen domain. So a dopant or strain that makes it more polar can lower it here, and yet raise it at room temperature, by bringing the Curie point nearer. No such permittivity has a check against measurements. Of the checks against measurements that bear on such cells, r²SCAN+rVV10 passed 2 and missed 3, as the members' records say."}, {"for": ["Ta"], "about": "DFT in VASP at 0 K, in small ordered cells, from structures that the learned potential PET-MAD proposed. Each functional has its own relaxations. A ferroelectric cell's permittivity is that of one frozen domain. So a dopant or strain that makes it more polar can lower it here, and yet raise it at room temperature, by bringing the Curie point nearer. No such permittivity has a check against measurements. Of the checks against measurements that bear on such cells, r²SCAN+rVV10 passed 2 and missed 3, as the members' records say. "}], "members": [{"member": "Nb", "note": "By formal charges, its ions' shifts give a polarisation in µC/cm² of 35.5 in r²SCAN+rVV10, 35.3 in PBEsol and 33 in the LDA. Its own record lists a doubt.", "r²SCAN+rVV10": 32.9, "PBEsol": 32.2, "LDA": 33.1}, {"member": "Ta", "note": "By formal charges, its ions' shifts give a polarisation in µC/cm² of 25.8 in r²SCAN+rVV10, 26.3 in PBEsol and 24.8 in the LDA. Its own record lists a doubt.", "r²SCAN+rVV10": 35.5, "PBEsol": 35.0, "LDA": 32.6}], "agreement": {"margin": 0.5, "all methods": {"on_each_member's_sign": {"agree": 2, "disagree": 0}, "on_each_pair's_order": {"agree": 0, "disagree": 0, "too_close_to_tell": 1}}, "PBEsol against r²SCAN+rVV10": {"on_each_member's_sign": {"agree": 2, "disagree": 0}, "on_each_pair's_order": {"agree": 1, "disagree": 0}, "mean_difference": -0.6, "mean_absolute_difference_as_percent_of_the_mean_size": 1.8, "mean_absolute_difference_in_changes_between_members_as_percent_of_their_mean_size": 7.7}, "LDA against r²SCAN+rVV10": {"on_each_member's_sign": {"agree": 2, "disagree": 0}, "on_each_pair's_order": {"agree": 0, "disagree": 0, "too_close_to_tell": 1}, "mean_difference": -1.35, "mean_absolute_difference_as_percent_of_the_mean_size": 4.5, "mean_absolute_difference_in_changes_between_members_as_percent_of_their_mean_size": 119.2}}}, {"quantity": "the permittivity between fields of ±1 MV/cm normal to the film", "methods_and_checks": ["DFT in VASP at 0 K, in small ordered cells, from structures that the learned potential PET-MAD proposed. Each functional has its own relaxations. Of the checks against measurements that bear on such cells, r²SCAN+rVV10 passed none and missed 1, as the members' records say."], "members": [{"member": "Nb", "note": "Its own record lists a doubt.", "r²SCAN+rVV10": 57.5, "PBEsol": 58.1, "LDA": 49.8}, {"member": "Ta", "note": "Its own record lists a doubt.", "r²SCAN+rVV10": 35.4, "PBEsol": 36.7, "LDA": 33.2}], "agreement": {"margin": 1.5, "all methods": {"on_each_member's_sign": {"agree": 2, "disagree": 0}, "on_each_pair's_order": {"agree": 1, "disagree": 0}}, "PBEsol against r²SCAN+rVV10": {"on_each_member's_sign": {"agree": 2, "disagree": 0}, "on_each_pair's_order": {"agree": 1, "disagree": 0}, "mean_difference": 0.95, "mean_absolute_difference_as_percent_of_the_mean_size": 2.0, "mean_absolute_difference_in_changes_between_members_as_percent_of_their_mean_size": 3.2}, "LDA against r²SCAN+rVV10": {"on_each_member's_sign": {"agree": 2, "disagree": 0}, "on_each_pair's_order": {"agree": 1, "disagree": 0}, "mean_difference": -4.95, "mean_absolute_difference_as_percent_of_the_mean_size": 10.7, "mean_absolute_difference_in_changes_between_members_as_percent_of_their_mean_size": 24.9}}}, {"quantity": "the gap, in eV", "methods_and_checks": ["DFT in VASP at 0 K, in small ordered cells, from structures that the learned potential PET-MAD proposed. Each functional has its own relaxations, but for the hybrids and any G₀W₀, which are on the r²SCAN+rVV10 structures. Of the checks against measurements that bear on such cells, HSE06 passed 1 and missed none, as the members' records say."], "members": [{"member": "Nb", "note": "Its own record lists a doubt.", "r²SCAN+rVV10": 2.74, "PBEsol": 2.3, "LDA": 2.16, "HSE06": 3.71, "dielectric-dependent hybrid": 4.03, "G₀W₀": 4.1}, {"member": "Ta", "note": "Its own record lists a doubt.", "r²SCAN+rVV10": 3.02, "PBEsol": 2.54, "LDA": 2.44, "HSE06": 4.0, "dielectric-dependent hybrid": 4.36}], "agreement": {"margin": 0.02, "all methods": {"on_each_member's_sign": {"agree": 2, "disagree": 0}, "on_each_pair's_order": {"agree": 1, "disagree": 0}}, "PBEsol against r²SCAN+rVV10": {"on_each_member's_sign": {"agree": 2, "disagree": 0}, "on_each_pair's_order": {"agree": 1, "disagree": 0}, "mean_difference": -0.46, "mean_absolute_difference_as_percent_of_the_mean_size": 16.0, "mean_absolute_difference_in_changes_between_members_as_percent_of_their_mean_size": 14.3}, "LDA against r²SCAN+rVV10": {"on_each_member's_sign": {"agree": 2, "disagree": 0}, "on_each_pair's_order": {"agree": 1, "disagree": 0}, "mean_difference": -0.58, "mean_absolute_difference_as_percent_of_the_mean_size": 20.1, "mean_absolute_difference_in_changes_between_members_as_percent_of_their_mean_size": 0.0}, "HSE06 against r²SCAN+rVV10": {"on_each_member's_sign": {"agree": 2, "disagree": 0}, "on_each_pair's_order": {"agree": 1, "disagree": 0}, "mean_difference": 0.975, "mean_absolute_difference_as_percent_of_the_mean_size": 33.9, "mean_absolute_difference_in_changes_between_members_as_percent_of_their_mean_size": 3.6}, "dielectric-dependent hybrid against r²SCAN+rVV10": {"on_each_member's_sign": {"agree": 2, "disagree": 0}, "on_each_pair's_order": {"agree": 1, "disagree": 0}, "mean_difference": 1.32, "mean_absolute_difference_as_percent_of_the_mean_size": 45.7, "mean_absolute_difference_in_changes_between_members_as_percent_of_their_mean_size": 17.9}}}]}